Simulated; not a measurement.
{"title": "The residual resistivity of Al3Sc (L12) with Zr on sites of Sc, 2.9 for each 100 of all its sites, which is 12% of its Sc sites", "composition, at.%": {"Sc": 22.1, "Al": 75.0, "Zr": 2.9}, "the perfect crystal": "Al3Sc (L12), Pm-3m (221)", "series": ["The residual resistivity of Al3Sc (L12) with Zr on sites of Sc", "The residual resistivity of Al3Sc (L12) with defects, about 3 for each 100 of all the crystal's sites", "The residual resistivity of aluminides with Zr on sites of the other element, about 3 for each 100 of all the crystal's sites"], "method": "The Kubo–Greenwood formula, summed by our own script on the levels and velocities of plane-wave PAW DFT in VASP 6.6.1, in r²SCAN, PBEsol and LDA, all on structures that PBEsol relaxed at 400 eV on 2×2×2 k-points. Each method has one self-consistent run on each cell, on 8 other inequivalent k-points, at 400 eV, with a Gaussian smearing of 0.1 eV and the PBE PAW datasets Al, Sc_sv and Zr_sv. The runs have no spin, and no moments were tried. A periodic cell conducts perfectly by itself, so each one's conductivity, as a mean over directions, was summed with an added scattering rate η of 0.1 to 0.5 eV (a Lorentzian's half width), and fitted to 1/(ρ + aη) + cη. The result is the cells' mean ρ, and the extrapolation is our own. The atoms are at rest, so it leaves out phonons, as well as grain boundaries, surfaces, spin–orbit coupling and localisation beyond the cell.", "structures found by": "Three supercells of different shapes each had 52 Sc and 156 Al sites. In each, 6 random Sc atoms were replaced by Zr. Each cell was shaken and relaxed on the learned potential PET-MAD, and PBEsol then relaxed its atoms and its cell. The disorder is frozen in, and wasn't annealed. We didn't calculate whether the crystal would hold so much, or would hold it in this form, so a real film may instead have other defects, clusters or a second phase.", "our tests": "We compared about 680 of our results with about 3 defects for each 100 sites, in PBEsol, with the dilute limit by another method and program, which they needn't match exactly. In hosts with ample carriers, about 530 defects with no spin gave a median of 0.99 times that limit, with four fifths between 0.78 and 1.22 times, and all between 0.3 and 2.5. Another 70 weak scatterers, whose limit is under 5 µΩ·cm, gave 0.8 to 2.3 times, and 34 that were run with spin 0.2 to 1.9. In semimetals and other hosts with few carriers, 46 gave 0.1 to 3.3 times. That leaves out the cases that we call unresolved and ten whose guests lay in another place, and no larger amount was compared. The functionals share these errors, so their spread is no bound on them.", "lab check": "This method narrowly passed its lab check on crystals. r²SCAN (or PBEsol, for three with moments) was off by a factor of 1.32 on average, where our limit for passing is 1.35, against the measured residual resistivities of 21 crystals with 2 to 26% of vacancies or solutes. It gave 0.6 to 1.3 times the measured value, but 3.5 times for one nitride whose perfect crystal is unstable. It put in the right order all ten pairs that differ only in amount, and whose measured values differ by over 20%. None had interstitials or exchanged atoms, and none was of NiAl, TiN, Ru, Mo, Rh or Ir.", "doubts": ["Some of these results are doubtful; see the notes after them."], "results": {"r²SCAN": {"the residual resistivity, in µΩ·cm": 4.3, "the same from each cell alone, µΩ·cm": [5.7, 3.8, 3.3], "the same from η of 0.2 to 0.6 eV, µΩ·cm": 5.6, "the same for the perfect crystal, which should give zero, µΩ·cm": 0.2, "states at the Fermi level, per eV and atom": 0.29, "the perfect crystal's states there": 0.29}, "PBEsol": {"the residual resistivity, in µΩ·cm": 4.4, "the same from each cell alone, µΩ·cm": [5.8, 4.0, 3.5], "the same from η of 0.2 to 0.6 eV, µΩ·cm": 6.0, "the same for the perfect crystal, which should give zero, µΩ·cm": 0.3, "states at the Fermi level, per eV and atom": 0.32, "the perfect crystal's states there": 0.31}, "LDA": {"the residual resistivity, in µΩ·cm": 4.3, "the same from each cell alone, µΩ·cm": [5.6, 4.0, 3.3], "the same from η of 0.2 to 0.6 eV, µΩ·cm": 5.9, "the same for the perfect crystal, which should give zero, µΩ·cm": 0.3, "states at the Fermi level, per eV and atom": 0.33, "the perfect crystal's states there": 0.31}}, "the methods' range, as % of their mean": 2, "the resistivity over the number of defects for each 100 of all the sites, µΩ·cm": {"r²SCAN": 1.5, "PBEsol": 1.5, "LDA": 1.5}, "each element's rough share of the states at the Fermi level within the atoms' spheres, in r²SCAN, %": {"Sc": 64, "Al": 28, "Zr": 8}, "the relaxed cells, in PBEsol": {"density, g/cm³": 3.23, "the perfect crystal's density, g/cm³": 3.09, "swelling over the perfect crystal with as many sites, % by volume (unsure by 0.5 points or more)": -0.3, "the largest principal strain of any cell against the perfect crystal, at equal volumes, % (unsure by up to 2 points)": 0.1, "rms move of the atoms from their sites, Å": 0.01, "shortest and typical distance from an atom of the first element to the nearest of the second, Å": {"Zr–Zr": [4.05, 5.13], "Zr–Sc": [4.06, 4.06], "Zr–Al": [2.87, 2.88], "Sc–Sc": [4.07, 4.07], "Sc–Al": [2.86, 2.87], "Al–Al": [2.86, 2.87]}}, "the first cell": {"vectors, Å": [[-0.001, 8.149, -12.221], [0.0, 12.222, 8.147], [16.275, -0.001, 0.001]], "atoms, Å": [["Al", 16.27, 10.18, -10.19], ["Al", 2.04, 8.15, -10.18], ["Al", 2.03, 2.03, 0.0], ["Al", 0.0, 6.12, -2.03], ["Al", 2.03, 4.08, -2.02], ["Al", 2.03, 6.12, -4.07], ["Al", 16.27, 6.11, 2.04], ["Al", 2.03, 4.07, 2.03], ["Al", 2.03, 6.11, 0.0], ["Al", 16.27, 10.18, -6.11], ["Al", 2.03, 8.15, -6.12], ["Al", 2.03, 10.19, -8.15], ["Al", 16.27, 10.18, -2.04], ["Al", 2.03, 8.15, -2.03], ["Al", 2.03, 10.19, -4.07], ["Al", 16.27, 10.18, 2.04], ["Al", 2.03, 8.15, 2.04], ["Al", 2.03, 10.19, 0.0], ["Al", 16.27, 10.19, 6.1], ["Al", 2.04, 16.3, -6.12], ["Al", 2.04, 10.19, 4.08], ["Al", 16.27, 14.25, -6.12], ["Al", 2.03, 12.22, -6.11], ["Al", 2.03, 14.26, -8.15], ["Al", 16.27, 14.25, -2.03], ["Al", 2.03, 12.22, -2.03], ["Al", 2.04, 14.25, -4.07], ["Al", 16.27, 14.25, 2.03], ["Al", 2.03, 12.22, 2.03], ["Al", 2.03, 14.25, 0.0], ["Al", 0.0, 2.03, -2.03], ["Al", 2.04, 12.22, 6.11], ["Al", 2.04, 14.25, 4.07], ["Al", 16.27, 18.34, -2.03], ["Al", 2.04, 16.3, -2.03], ["Al", 2.04, 18.34, -4.07], ["Al", 16.27, 6.12, -6.12], ["Al", 2.03, 16.3, 2.02], ["Al", 2.03, 6.11, -8.15], ["Al", 4.07, 10.19, -10.19], ["Al", 6.1, 8.15, -10.18], ["Al", 6.11, 2.04, 0.0], ["Al", 4.07, 6.11, -2.02], ["Al", 6.11, 4.07, -2.03], ["Al", 6.11, 6.11, -4.07], ["Al", 4.07, 6.11, 2.03], ["Al", 6.1, 4.08, 2.04], ["Al", 6.1, 6.11, 0.0], ["Al", 4.07, 10.19, -6.12], ["Al", 6.11, 8.15, -6.12], ["Al", 6.11, 10.19, -8.15], ["Al", 4.07, 10.19, -2.03], ["Al", 6.11, 8.15, -2.03], ["Al", 6.11, 10.19, -4.07], ["Al", 4.07, 10.18, 2.04], ["Al", 6.1, 8.15, 2.04], ["Al", 6.11, 10.19, 0.0], ["Al", 4.07, 10.19, 6.11], ["Al", 6.1, 16.3, -6.11], ["Al", 6.1, 10.19, 4.07], ["Al", 4.07, 14.26, -6.11], ["Al", 6.1, 12.22, -6.11], ["Al", 6.1, 14.26, -8.15], ["Al", 4.07, 14.26, -2.04], ["Al", 6.1, 12.22, -2.04], ["Al", 6.1, 14.26, -4.07], ["Al", 4.07, 14.25, 2.03], ["Al", 6.11, 12.22, 2.04], ["Al", 6.11, 14.26, 0.0], ["Al", 4.07, 2.03, -2.03], ["Al", 6.1, 12.22, 6.11], ["Al", 6.11, 14.26, 4.07], ["Al", 4.07, 18.33, -2.03], ["Al", 6.1, 16.3, -2.04], ["Al", 6.1, 18.33, -4.07], ["Al", 4.07, 6.11, -6.13], ["Al", 6.11, 16.3, 2.03], ["Al", 6.1, 6.11, -8.15], ["Al", 8.14, 10.18, -10.19], ["Al", 10.17, 8.15, -10.19], ["Al", 10.17, 2.04, 0.0], ["Al", 8.14, 6.11, -2.03], ["Al", 10.17, 4.07, -2.04], ["Al", 10.17, 6.11, -4.07], ["Al", 8.14, 6.11, 2.04], ["Al", 10.17, 4.08, 2.03], ["Al", 10.17, 6.11, 0.0], ["Al", 8.14, 10.18, -6.11], ["Al", 10.17, 8.15, -6.11], ["Al", 10.16, 10.18, -8.15], ["Al", 8.14, 10.18, -2.04], ["Al", 10.17, 8.15, -2.04], ["Al", 10.17, 10.18, -4.07], ["Al", 8.14, 10.18, 2.04], ["Al", 10.17, 8.15, 2.04], ["Al", 10.16, 10.18, 0.0], ["Al", 8.14, 10.18, 6.11], ["Al", 10.17, 16.3, -6.11], ["Al", 10.17, 10.18, 4.07], ["Al", 8.14, 14.26, -6.11], ["Al", 10.17, 12.22, -6.1], ["Al", 10.17, 6.12, 4.07], ["Al", 8.14, 14.26, -2.04], ["Al", 10.17, 12.22, -2.05], ["Al", 10.17, 14.26, -4.07], ["Al", 8.14, 14.26, 2.04], ["Al", 10.16, 12.22, 2.05], ["Al", 10.17, 14.27, 0.0], ["Al", 8.14, 2.04, -2.04], ["Al", 10.17, 12.22, 6.11], ["Al", 10.17, 14.26, 4.07], ["Al", 8.14, 18.33, -2.04], ["Al", 10.17, 16.3, -2.04], ["Al", 10.17, 18.33, -4.07], ["Al", 8.14, 6.11, -6.11], ["Al", 10.17, 4.07, -6.11], ["Al", 10.17, 6.11, -8.15], ["Al", 12.2, 10.18, -10.19], ["Al", 14.24, 8.15, -10.18], ["Al", 14.24, 2.03, 0.0], ["Al", 12.21, 6.11, -2.03], ["Al", 14.23, 4.08, -2.03], ["Al", 14.24, 6.12, -4.07], ["Al", 12.2, 6.12, 2.03], ["Al", 14.25, 4.07, 2.03], ["Al", 14.24, 6.12, 0.0], ["Al", 12.2, 10.18, -6.1], ["Al", 14.24, 8.15, -6.11], ["Al", 14.25, 10.18, -8.15], ["Al", 12.2, 10.18, -2.05], ["Al", 14.24, 8.15, -2.04], ["Al", 14.25, 10.18, -4.07], ["Al", 12.2, 10.18, 2.05], ["Al", 14.24, 8.15, 2.04], ["Al", 14.25, 10.18, 0.0], ["Al", 12.2, 10.19, 6.11], ["Al", 14.24, 16.3, -6.12], ["Al", 14.24, 10.19, 4.08], ["Al", 12.2, 14.26, -6.1], ["Al", 14.25, 12.22, -6.1], ["Al", 14.25, 6.12, 4.07], ["Al", 12.2, 14.26, -2.05], ["Al", 14.24, 12.22, -2.04], ["Al", 14.24, 14.26, -4.07], ["Al", 12.2, 14.26, 2.04], ["Al", 14.25, 12.22, 2.04], ["Al", 14.24, 14.26, 0.0], ["Al", 12.21, 2.04, -2.04], ["Al", 14.24, 12.22, 6.11], ["Al", 14.24, 14.26, 4.07], ["Al", 12.2, 18.33, -2.03], ["Al", 14.23, 16.3, -2.03], ["Al", 14.23, 18.34, -4.07], ["Al", 12.2, 6.11, -6.11], ["Al", 14.24, 16.3, 2.03], ["Al", 14.23, 6.11, -8.15], ["Sc", 0.0, 20.36, -4.07], ["Sc", 16.27, 4.07, -0.01], ["Sc", 16.27, 8.15, -8.15], ["Sc", 0.01, 8.14, -4.07], ["Sc", 16.27, 8.15, 0.0], ["Sc", 0.0, 8.15, 4.08], ["Sc", 16.27, 12.22, -8.15], ["Sc", 0.0, 12.23, -4.07], ["Sc", 16.27, 12.22, 0.0], ["Sc", 0.0, 12.23, 4.07], ["Sc", 16.27, 16.29, 0.0], ["Sc", 4.07, 8.15, -12.22], ["Sc", 4.07, 4.07, -0.01], ["Sc", 4.07, 8.15, -8.14], ["Sc", 4.07, 8.15, -0.01], ["Sc", 4.07, 8.15, 4.07], ["Sc", 4.07, 12.22, -8.15], ["Sc", 4.07, 12.22, -4.07], ["Sc", 4.07, 12.22, 0.0], ["Sc", 4.07, 12.23, 4.07], ["Sc", 4.06, 16.3, -4.07], ["Sc", 4.07, 16.29, 0.01], ["Sc", 8.14, 20.37, -4.07], ["Sc", 8.13, 4.07, -4.07], ["Sc", 8.14, 4.07, 0.0], ["Sc", 8.14, 8.15, -8.15], ["Sc", 8.13, 8.15, -4.07], ["Sc", 8.14, 8.15, 0.0], ["Sc", 8.14, 8.15, 4.08], ["Sc", 8.14, 12.22, -8.15], ["Sc", 8.14, 12.22, -4.07], ["Sc", 8.14, 12.22, 0.0], ["Sc", 8.14, 12.22, 4.08], ["Sc", 8.13, 16.3, -4.07], ["Sc", 8.14, 16.29, 0.0], ["Sc", 12.2, 20.37, -4.07], ["Sc", 12.21, 4.07, -4.07], ["Sc", 12.21, 4.07, 0.0], ["Sc", 12.2, 8.16, -8.15], ["Sc", 12.21, 8.15, -4.07], ["Sc", 12.21, 8.16, 0.0], ["Sc", 12.21, 8.14, 4.07], ["Sc", 12.21, 12.22, -4.08], ["Sc", 12.21, 12.22, 4.07], ["Sc", 12.21, 16.3, -4.07], ["Sc", 12.21, 16.29, 0.0], ["Zr", 0.01, 4.08, -4.07], ["Zr", 0.0, 16.3, -4.07], ["Zr", 4.06, 4.08, -4.07], ["Zr", 4.07, 8.14, -4.07], ["Zr", 12.21, 12.22, -8.15], ["Zr", 12.21, 12.22, 0.0]]}, "notes_on_the_results": {"doubts": ["In r²SCAN, PBEsol and LDA the cells differ so much that the value is over 15% unsure.", "In r²SCAN, PBEsol and LDA a higher range of η moves the value by over 20%."]}, "run_times": ["relaxations with the learned potential PET-MAD, and not DFT, 4 runs (208 atoms): 28 to 47 s each on 4 vCPUs (AMD EPYC, Intel Xeon).", "PBEsol relaxation, in VASP, 4 runs (208 atoms): 578 to 1,273 s each on 32 vCPUs (AMD EPYC, Intel Xeon).", "r²SCAN single point with optical matrix elements, in VASP, 6 runs (208 atoms): 1,644 to 6,613 s each on 32 vCPUs (AMD EPYC).", "PBEsol single point with optical matrix elements, in VASP, 6 runs (208 atoms): 1,026 to 2,054 s each on 32 vCPUs (AMD EPYC, Intel Xeon).", "LDA single point with optical matrix elements, in VASP, 6 runs (208 atoms): 1,251 to 2,207 s each on 32 vCPUs (AMD EPYC, Intel Xeon)."]}